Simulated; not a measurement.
{"material": "amorphous C₃₃H₂₇Si₂₇N₁₃ at 2.168 g/cm³", "nominal_atomic_percent": {"C": 33.0, "H": 27.0, "N": 13.0, "Si": 27.0}, "how_its_cells_were_made": "Learned potentials (NEPs) cooled 6 melts of about 123 atoms (starting temperature 3600 to 4000 K) at 8 to 35 K/ps, at the stated density. Of several coolings of each, the amorphous one of lowest energy was annealed by the learned potential PET-MAD. The amorphous ones were 6 from NEP89. VASP, in r²SCAN+rVV10 without spin, then relaxed each glass's atoms at 0 K. Springs hindered gas molecules from forming while it was hot. The density is an input. So fast a quench leaves far more dangling bonds than a real film has, and the composition may really crystallise or unmix.", "cell": "Number 2 of 6. One cell's values scatter about the glass's.", "atoms_in_the_cell": {"C": 40, "H": 32, "N": 16, "Si": 32}, "structure": {"method": "A learned potential's quench, last relaxed in r²SCAN+rVV10 by our DFT code.", "cubic_cell_side_angstrom": 10.78, "positions_angstrom": {"C": [[6.1, 9.79, 6.2], [0.15, 6.95, 1.71], [7.74, 10.36, 0.84], [6.52, 10.04, 4.89], [9.49, 9.18, 6.46], [7.59, 7.1, 1.12], [9.44, 4.17, 3.5], [0.23, 3.58, 7.59], [8.08, 9.7, 10.34], [10.14, 5.32, 0.12], [3.19, 2.89, 5.2], [10.53, 4.35, 9.86], [0.93, 7.51, 2.66], [9.86, 9.16, 3.22], [8.25, 5.71, 6.36], [0.83, 2.97, 3.23], [9.21, 9.53, 9.65], [0.41, 6.13, 0.55], [8.89, 5.34, 3.94], [0.34, 7.38, 8.83], [6.26, 7.81, 0.5], [6.31, 6.79, 3.99], [10.17, 4.31, 8.56], [4.7, 10.52, 1.39], [4.31, 4.53, 6.72], [7.78, 2.05, 8.69], [1.43, 10.5, 0.85], [5.31, 4.59, 5.79], [0.27, 8.39, 3.75], [1.32, 0.68, 10.43], [4.13, 7.59, 7.39], [7.74, 0.85, 8.09], [9.19, 5.68, 5.36], [2.57, 5.19, 8.89], [10.53, 3.44, 4.21], [5.48, 1.96, 10.55], [3.23, 7.65, 10.22], [5.32, 9.83, 9.12], [3.16, 3.52, 6.53], [5.35, 2.49, 1.02]], "H": [[0.41, 2.36, 2.42], [8.58, 10.43, 1.52], [0.65, 2.66, 8.03], [0.57, 3.68, 10.19], [10.19, 9.89, 9.96], [9.59, 10.01, 3.86], [8.78, 0.99, 2.86], [8.37, 7.86, 1.11], [9.09, 8.54, 5.68], [10.24, 5.71, 5.63], [7.42, 0.6, 0.63], [10.08, 9.53, 2.22], [0.22, 4.06, 4.96], [0.29, 0.74, 10.05], [10.58, 9.11, 6.45], [2.35, 9.54, 6.67], [0.58, 0.69, 5.39], [10.73, 7.75, 4.58], [9.17, 10.2, 6.23], [8.72, 2.52, 8.99], [9.86, 7.08, 1.89], [7.35, 1.73, 5.68], [8.95, 8.56, 3.14], [8.67, 0.35, 7.87], [1.22, 9.47, 0.54], [10.47, 3.3, 6.69], [1.37, 5.85, 5.4], [1.3, 3.84, 2.75], [10.1, 2.57, 4.73], [1.58, 1.7, 10.76], [0.64, 10.77, 1.57], [9.11, 2.68, 1.04]], "N": [[4.82, 4.51, 3.02], [5.14, 5.25, 0.18], [9.91, 7.08, 8.44], [7.66, 5.38, 9.46], [1.67, 6.08, 6.34], [3.07, 1.29, 2.74], [8.05, 1.65, 3.12], [7.39, 4.52, 1.71], [3.34, 6.9, 4.42], [2.11, 8.9, 5.92], [5.2, 1.71, 7.78], [2.78, 9.36, 3.23], [1.25, 0.49, 4.65], [5.53, 1.95, 3.81], [3.99, 6.92, 2.07], [7.25, 8.07, 8.18]], "Si": [[4.74, 1.39, 2.36], [2.94, 10.51, 1.98], [8.94, 8.55, 8.1], [6.92, 1.14, 4.39], [3.05, 3.76, 9.98], [2.65, 0.27, 9.14], [8.27, 5.57, 0.29], [8.87, 5.59, 8.17], [4.78, 3.41, 4.42], [2.13, 1.9, 4.06], [4.57, 6.96, 0.47], [6.19, 9.41, 1.56], [5.94, 8.01, 6.92], [6.08, 2.7, 8.97], [5.93, 5.0, 9.38], [1.81, 4.63, 7.28], [5.58, 4.22, 1.49], [1.73, 6.57, 9.9], [2.86, 7.36, 6.03], [4.67, 0.28, 10.38], [6.54, 8.67, 3.69], [7.55, 6.09, 2.81], [8.47, 3.15, 2.29], [2.75, 7.67, 2.94], [6.67, 8.73, 9.68], [4.61, 6.18, 3.49], [3.7, 8.79, 8.87], [1.59, 9.6, 4.45], [6.02, 0.15, 7.69], [6.5, 6.05, 5.75], [3.55, 2.2, 7.99], [4.18, 5.84, 8.11]]}}, "density": {"method": "It's an input.", "g_per_cm3": 2.17}, "pressure": {"method": "The static pressure at that density, in r²SCAN+rVV10 by our DFT code.", "known_error": "It was within 1.5 GPa of VASP's in 19 films. It depends on the quench, and isn't a prediction of a deposited film's stress.", "gpa": -0.5}, "thermal_conductivity": {"method": "Calculated by the harmonic theory of Allen and Feldman, in r²SCAN+rVV10 without spin, by our plane-wave PAW DFT code. That relaxed the cell's atoms again at its volume, to 0.003 eV/Å, and found its force constants by perturbation theory, at 500 eV and the k-point (¼, ¼, ¼). They were interpolated to 4×4×4 wavevectors. The long-ranged forces of the Born charges are left out in this cell, where the filled and empty levels at that k-point, which may be a defect's, lie within 0.5 eV, and the levels there are smeared by 0.05 eV. A mode's diffusivity sums its couplings to the others by the heat flux, and we gave that sum's delta function a Gaussian's standard deviation of 1.9 meV, which is four spacings of the lower half of the modes. The modes have Bose–Einstein statistics, and the structure is frozen at every temperature. Anharmonicity, the long free paths of sound waves, any electrons' heat and a film's interfaces are left out.", "known_error": "It failed its check, and can read far too low. For 17 films of silicon nitride, silicon and carbon at room temperature, it gave a median 0.7 of the measured value, and 0.4 to 1.0 for eight in ten. It told them apart no better than one constant does. Hydrogenated silicon came out at a third of the measured value, and a bulk diamond-like carbon at under a tenth. Three carbon films read 0.8 to 1.5 at room temperature, and 0.4 to 0.9 at 100 K.", "cautions": ["Some of these results are doubtful; see the notes after them."], "at_300_k_w_per_m_k": 0.838, "along_x_y_and_z_at_300_k_w_per_m_k": [0.694, 0.883, 0.938], "by_temperature_w_per_m_k": {"100 K": 0.364, "150 K": 0.55, "200 K": 0.682, "250 K": 0.774, "300 K": 0.838, "400 K": 0.919, "500 K": 0.964, "600 K": 0.991}, "notes_on_the_results": {"cautions": ["In this cell, halving or doubling the Gaussian changes the value at 100 K by 10%."]}}, "run_times": ["r²SCAN+rVV10 relaxation, perturbation theory and Allen–Feldman sums in our DFT code (120 atoms): 700 s on 16 vCPUs (AMD EPYC)."]}